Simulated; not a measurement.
{"formula": "MgZrCo", "space_group": "Cmcm", "property": "magnetic ground state among collinear orders", "method": {"name": "r²SCAN", "program": "dft", "known_error": "On metals of V to Ni other than oxides and halides in our tests, it told rightly whether a magnet has a net moment or is an antiferromagnet in 82 of 96, made strong magnets' net moments 14% too large on average, and gave moments to 13 of 22 that have no magnetic order. Its competing phases and elements may have used any of our builds. Put on one zero, their energies agreed within 0.13 meV per atom in nine of ten, but about one magnetic run in fifty ended in another state."}, "notes": ["The moments are spins alone, and a site's is that within a sphere whose radius is about 0.4 of its atom's shortest bond.", "r²SCAN puts the magnetic metals Cr, Fe and Co too low in energy beside many of their compounds, so one that has been made can seem unstable, most of all where that element is among its competing phases.", "Plain r²SCAN's moments in the antiferromagnetic metals that we tested were about right where the measured ones are large, but 1 to 2 μB too high where those are about 2 μB or less. Plain r²SCAN also gives moments, small or large, to many metals that have no magnetic order."], "caution": "Some of these results are doubtful; see the notes after them.", "structure": {"cell": {"a": 3.169, "b": 17.145, "c": 4.101}, "sites": [["Mg", "4c", 0, 0.2001, 0.25], ["Zr", "4c", 0, 0.4217, 0.25], ["Co", "4c", 0, 0.0488, 0.25]], "relaxed_in": "r²SCAN", "starting_structure": "a calculated one from the Alexandria database"}, "values": {"magnetic_order": "antiferromagnetic", "kind_of_order_is_decided_in_this_method": true, "net_moment_μB_per_formula_unit": 0.0, "site_moments_μB": {"Zr": [0.1, -0.1], "Co": [0.92, -0.92]}, "list_of_orders": [{"order": "parallel spins (1.1 μB on Co)", "energy_meV_per_magnetic_atom": 0}, {"order": "spins opposed in none of the Co–Co pairs at 2.48 Å, none at 3.28 Å and all at 7.54 Å (1.1 μB on Co)", "energy_meV_per_magnetic_atom": 2.2}, {"order": "spins opposed in half of the Co–Co pairs at 2.48 Å, none at 3.28 Å and half at 7.54 Å (1.2 μB on Co)", "energy_meV_per_magnetic_atom": 4.8}, {"order": "spins opposed in none of the Co–Co pairs at 2.48 Å, all at 3.28 Å and half at 7.54 Å", "energy_meV_per_magnetic_atom": 33}, {"order": "the ground state's order (spins opposed in all of the Co–Co pairs at 2.48 Å, none at 3.28 Å and none at 7.54 Å)", "energy_meV_per_magnetic_atom": 37}]}, "ground_state": {"method": "r²SCAN", "program": "dft", "energy_above_hull_meV_per_atom": 83}, "notes_on_the_results": {"notes": ["By their coarse meshes of k-points, the list's energies can be several meV off.", "Spins are opposed in all of the Co–Co pairs at 2.65 Å and in none at 3.17 Å. The spins form (010) layers 1.7 to 6.9 Å apart, two up and two down.", "This is the lowest state found from ten collinear starts. The list's distances and energies, per Co, are from rougher runs with fewer k-points, on the structure relaxed from parallel spins. With the two compared states relaxed and with the full k-points, this state lies 14.9 meV per Co below parallel spins. The list leaves out further states, from +36 up.", "This order ends lower than in the list, after a relaxation that strains the crystal by up to 3.4% and shifts atoms by up to 0.10 Å."]}}